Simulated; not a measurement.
{"formula": "BaMg30MnO32", "space_group": "P4/mmm", "property": "effective masses", "method": {"name": "r²SCAN+U without spin–orbit coupling or phonons, as the bare bands' conductivity masses, averaged over each edge's carriers at 300 K", "program": "The DFT code and BoltzTraP2 26.3.1"}, "notes": ["A carrier's mass is the harmonic mean over directions.", "The distance to the next band is the least at one k-point, among the states within 0.1 eV of the edge.", "A density-of-states mass is that of one band with both spins which would hold as many carriers.", "The moments are held in their order, which a real crystal may have lost at 300 K. Another order, even of nearly the same energy, can halve or double a heavy mass.", "Values are capped at 50 mₑ. A heavier mass is only rough, and the interpolation's noise can make it far too light.", "The calculated cell is nearly 32 copies of a smaller one. That folds the bands, so the next band can be the same one, brought from another wavevector.", "These masses can depend strongly on the U, and with the same U two codes differed by a quarter in one of our tests. Real carriers in such a crystal may hop as small polarons, which are left out.", "The remaining notes are on the crystal's structure and ground state.", "In our tests on oxides of divalent Mn or Ni, the gap in r²SCAN with a U was mostly too narrow, by up to 1.8 eV.", "r²SCAN+U can choose the wrong magnetic order, or give one to a crystal that really has none."], "caution": "Some of these results are doubtful; see the notes after them.", "values": {"electron_mass_mₑ": 0.36, "electron_density_of_states_mass_mₑ": 0.24, "effective_density_of_conduction_states_at_300_K_per_cm3": 2.9e+18, "distance_to_the_next_conduction_band_of_its_spin_eV": 1.23, "distance_to_the_conduction_bottom_of_the_other_spin_eV": 0.06, "hole_mass_mₑ": 34, "hole_masses_by_direction_mₑ": {"in the ab plane": 23, "along c": "over 50"}, "hole_density_of_states_mass_mₑ": 10, "effective_density_of_valence_states_at_300_K_per_cm3": 8.3e+20, "distance_to_the_next_valence_band_of_its_spin_eV": 0.22, "distance_to_the_valence_top_of_the_other_spin_eV": 1.67}, "structure": {"cell": {"a": 8.559, "c": 8.562}, "sites": [["Ba", "1a", 0, 0, 0], ["Mg", "1b", 0, 0, 0.5], ["Mg", "1d", 0.5, 0.5, 0.5], ["Mg", "2e", 0, 0.5, 0.5], ["Mg", "2f", 0, 0.5, 0], ["Mg", "4j", 0.2562, 0.2562, 0], ["Mg", "4k", 0.2507, 0.2507, 0.5], ["Mg", "8s", 0.2572, 0, 0.2573], ["Mg", "8t", 0.2498, 0.5, 0.2519], ["Mn", "1c", 0.5, 0.5, 0], ["O", "2g", 0, 0, 0.2786], ["O", "2h", 0.5, 0.5, 0.2579], ["O", "4i", 0, 0.5, 0.2565], ["O", "4l", 0.2781, 0, 0], ["O", "4m", 0.2553, 0, 0.5], ["O", "4n", 0.2486, 0.5, 0], ["O", "4o", 0.2507, 0.5, 0.5], ["O", "8r", 0.2498, 0.2498, 0.2496]], "relaxed_in": "r²SCAN+U (U = 1.7 eV on Mn)", "starting_structure": "a calculated one from the Materials Project"}, "ground_state": {"method": "r²SCAN+U", "program": "dft", "energy_above_hull_meV_per_atom": 90, "magnetic_order": "ferromagnetic", "kind_of_order_is_decided_in_this_method": false}, "notes_on_the_results": {"notes": ["Holes: 22.8 mₑ in the ab plane and 7600 along c, with a harmonic mean of 34.2. Their density-of-states mass, that of one band with both spins which would hold as many carriers as all their valleys do, is 10.3 mₑ. At the edge's own wavevector, the next band of its spin lies 0.32 eV lower. Among the states within 0.1 eV of the edge, that vertical distance falls to about 0.22 eV. The other spin's edge lies about 1.67 eV lower.", "The remaining notes are on the crystal's structure and ground state.", "The magnetic order is undecided, since the lowest states are too close to rank with confidence. The spins lie 8.6 Å or more apart and hardly couple, so they would be paramagnetic at all but the lowest temperatures."], "on_the_method": {"known_error": "We have no test on magnets or on bands as narrow as its holes', whose masses depend strongly on the functional and the U, and whose real carriers often hop as small polarons."}}, "run_times": {"this_property": ["r²SCAN+U single point with band energies, 7 runs (64 atoms, 72 k-points, spin-polarised): from 77 s (bands at 18 k-points) to 4.7 min (bands at 160 k-points) on 16 vCPUs (Intel Xeon), summing to 23 min.", "BoltzTraP2, band interpolation and Boltzmann transport (64 atoms, 4 bands, 93 irreducible k-points): 3 s on 4 vCPUs (AMD EPYC).", "Together these used 6.1 vCPU-hours."]}}